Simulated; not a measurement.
{"formula": "TiV5Mo4", "space_group": "P4/mmm", "property": "orbital make-up of the electronic states", "method": {"name": "r²SCAN, with Löwdin's projections of the states", "program": "our DFT code", "known_error": "In our tests on 61 crystals, our DFT code and VASP agreed within 0.05 eV on a centre and 1 point on a share nine times in ten, but another choice of orbitals often changes a share by 10 to 60% of itself, and typically moves a centre by 0.1 eV, or by 0.3 for an early metal's d and 0.7 for a metal's p."}, "notes": ["Our DFT code projects the states on free atoms' orbitals, made orthogonal by Löwdin's method, and our own script averages over energy, so counts and shares are approximate.", "A shell's centre is the mean energy of the middle 80% of its filled states, over all its element's atoms, and its marks are the means around their 10% and 90% points. Its count includes its share of the bonds, so a formally empty shell has one too.", "Energies are from the Fermi level, and states are counted down to −17 eV. A shell may have gaps between its marks, so its centre is a mean and needn't be a level. Weight in a distant band can pull a mark far out, and the centre too.", "Densities of states are of both spins, and are converged to about 5%, except beside narrow peaks and in dips. Those at the Fermi level are averaged over about 0.1 eV, so beside a steep edge they take in its tail.", "The rest of the states lies in shells that aren't named, such as most elements' outer s, or in no orbital, as between the atoms. Most metals' empty p shells aren't projected on, so their neighbours' counts and shares take in part of that weight.", "The remaining notes are on the crystal's structure and ground state.", "r²SCAN can give a metal moments that are too large, or that the real one lacks, and can choose the wrong order."], "caution": "The crystal's structure or ground state is in some doubt; see the notes after the results.", "values": {"filled_shells": {"Ti 3d": {"electrons_per_atom": 2.9, "centre_eV": -1.23, "lower_mark_eV": -2.9, "upper_mark_eV": -0.2}, "V 3d": {"electrons_per_atom": 3.9, "centre_eV": -1.54, "lower_mark_eV": -3.4, "upper_mark_eV": -0.3}, "Mo 4d": {"electrons_per_atom": 5.4, "centre_eV": -2.16, "lower_mark_eV": -3.8, "upper_mark_eV": -0.6}}, "states_at_the_fermi_level_per_eV_per_atom": 0.89, "mean_states_per_eV_per_atom_in_ranges_from_the_fermi_level": {"−1.5 to 0 eV": 1.41, "−0.3 to 0 eV": 1.15, "0 to 0.3 eV": 0.83, "0 to 1.5 eV": 0.67}, "shares_at_the_fermi_level_percent": {"V 3d": 48, "Mo 4d": 22, "Ti 3d": 13, "the rest": 17}, "states_at_the_fermi_level_per_eV_per_atom_of_its_element": {"Ti 3d": 1.13, "V 3d": 0.86, "Mo 4d": 0.49}}, "structure": {"cell": {"a": 3.068, "c": 15.436}, "sites": [["Ti", "1a", 0, 0, 0], ["V", "1d", 0.5, 0.5, 0.5], ["V", "2h", 0.5, 0.5, 0.1088], ["V", "2h", 0.5, 0.5, 0.303], ["Mo", "2g", 0, 0, 0.2023], ["Mo", "2g", 0, 0, 0.4013]], "relaxed_in": "r²SCAN", "starting_structure": "a calculated one from the Alexandria database"}, "ground_state": {"method": "r²SCAN", "program": "our DFT code", "energy_above_hull_meV_per_atom": 33, "magnetic_order": "ferromagnetic", "kind_of_order_is_decided_in_this_method": false}, "notes_on_the_results": {"notes": ["Within 1.5 eV of the Fermi level the density of states, per eV and atom and averaged over about 0.1 eV, is highest (1.83) at −0.60 eV. It stays above half of that from −2.58 to −0.03 eV, which reaches beyond those 1.5 eV. Within 1.5 eV of the Fermi level it is lowest (0.50) at +0.80 eV.", "The remaining notes are on the crystal's structure and ground state.", "The magnetic order is undecided, since the lowest states are too close to rank with confidence."]}, "run_times": {"this_property": ["Our DFT code, r²SCAN single point with density of states (10 atoms, 432 k-points, 2,205-point k-mesh for the density of states, spin-polarised): 40 s on 16 vCPUs (AMD EPYC)."]}}